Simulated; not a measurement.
{"formula": "LaIn2Al", "space_group": "P4/mmm", "property": "orbital make-up of the electronic states", "method": {"name": "r²SCAN, with Löwdin's projections of the states", "program": "our DFT code", "known_error": "In our tests on 61 crystals, our DFT code and VASP agreed within 0.05 eV on a centre and 1 point on a share nine times in ten, but another choice of orbitals often changes a share by 10 to 60% of itself, and typically moves a centre by 0.1 eV, or by 0.3 for an early metal's d and 0.7 for a metal's p."}, "notes": ["Our DFT code projects the states on free atoms' orbitals, made orthogonal by Löwdin's method, and our own script averages over energy, so counts and shares are approximate.", "A shell's centre is the mean energy of the middle 80% of its filled states, over all its element's atoms, and its marks are the means around their 10% and 90% points. Its count includes its share of the bonds, so a formally empty shell has one too.", "Energies are from the Fermi level, and states are counted down to −12 eV, or −17 for La 5d, In 5s, In 5p and Al 3p. A shell may have gaps between its marks, so its centre is a mean and needn't be a level. Weight in a distant band can pull a mark far out, and the centre too.", "Densities of states are of both spins, and are converged to about 5%, except beside narrow peaks and in dips. Those at the Fermi level are averaged over about 0.1 eV, so beside a steep edge they take in its tail.", "The rest of the states lies in shells that aren't named, such as most elements' outer s, or in no orbital, as between the atoms. Most metals' empty p shells aren't projected on, so their neighbours' counts and shares take in part of that weight.", "The d shell of La is wide enough to take in part of the neighbours' states, so its weight in the filled states and at the Fermi level can be too high.", "The f shell of La is empty in the free atom, so its count is mixed in from other states, and its weight in the filled states and at the Fermi level depends much on the projection.", "These states are calculated without spin–orbit coupling, which would split In 5p."], "structure": {"cell": {"a": 4.639, "c": 4.727}, "sites": [["La", "1a", 0, 0, 0], ["In", "2e", 0, 0.5, 0.5], ["Al", "1c", 0.5, 0.5, 0]], "relaxed_in": "r²SCAN", "starting_structure": "a calculated one from the Alexandria database"}, "values": {"filled_shells": {"La 5d": {"electrons_per_atom": 2.6, "centre_eV": -2.1, "lower_mark_eV": -5.5, "upper_mark_eV": -0.4}, "La 4f": {"electrons_per_atom": 0.1, "centre_eV": -1.19, "lower_mark_eV": -3.9, "upper_mark_eV": -0.1}, "In 5s": {"electrons_per_atom": 1.1, "centre_eV": -5.24, "lower_mark_eV": -7.6, "upper_mark_eV": -2.4}, "In 5p": {"electrons_per_atom": 1.8, "centre_eV": -2.69, "lower_mark_eV": -7.4, "upper_mark_eV": -0.6}, "Al 3p": {"electrons_per_atom": 1.8, "centre_eV": -2.49, "lower_mark_eV": -7.9, "upper_mark_eV": -0.6}}, "states_at_the_fermi_level_per_eV_per_atom": 0.54, "mean_states_per_eV_per_atom_in_ranges_from_the_fermi_level": {"−1.5 to 0 eV": 0.65, "−0.3 to 0 eV": 0.53, "0 to 0.3 eV": 0.4, "0 to 1.5 eV": 0.5}, "shares_at_the_fermi_level_percent": {"La 5d": 28, "In 5p": 28, "Al 3p": 17, "In 5s": 10, "La 4f": 7, "the rest": 10}, "states_at_the_fermi_level_per_eV_per_atom_of_its_element": {"La 5d": 0.62, "La 4f": 0.15, "In 5s": 0.11, "In 5p": 0.3, "Al 3p": 0.36}}, "ground_state": {"method": "r²SCAN", "program": "our DFT code", "energy_above_hull_meV_per_atom": 99, "magnetic_order": "none"}, "notes_on_the_results": {"notes": ["Within 1.5 eV of the Fermi level the density of states, per eV and atom and averaged over about 0.1 eV, is highest (1.12) at −1.30 eV. It stays above half of that from −1.73 to −0.88 eV, which reaches beyond those 1.5 eV. Within 1.5 eV of the Fermi level it is lowest (0.31) at +0.30 eV."]}, "run_times": {"this_property": ["Our DFT code, r²SCAN single point with density of states (4 atoms, 8×8×8 k-mesh, 14×14×14 k-mesh for the density of states): 24 s on 4 vCPUs (Intel Xeon)."]}}